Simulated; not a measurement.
{"formula": "Sn2IF3", "space_group": "C222_1", "property": "dielectric response", "method": {"name": "r²SCAN perturbation theory, at 0 K", "program": "dft", "known_error": "In our tests against measurements, in r²SCAN, electronic permittivities of main-group and closed-shell compounds were typically 4% too high (65 crystals), and static ones from 20 to 40 were 16% off (20, mostly measured at room temperature)."}, "notes": ["The indices and the reflectance, at normal incidence, hold well below the gap and above the vibrations, and the polarisability is by Clausius and Mossotti's relation. A single permittivity is a mean over directions, and the single index and the reflectance follow from the mean electronic permittivity. The principal indices are listed lowest first, and the birefringence is their spread.", "Tensors have x along a and y in the plane of a and b, and a Born tensor is that of the atom at its site's listed position, with a row for each direction of the field. An element's sites are numbered in the structure's order.", "The listed frequencies are harmonic, at Γ and transverse, with each degenerate set given once. Stability away from Γ wasn't calculated.", "The static permittivity is for a cell that keeps its shape, so it leaves out any part from a piezoelectric strain.", "The values leave out spin–orbit coupling.", "The remaining notes are on the crystal's structure and ground state.", "The gap of a halide in r²SCAN is typically 25 to 35% too narrow, by our tests.", "With spin–orbit coupling a gap in r²SCAN is usually too narrow, so it needn't be nearer the real one than the gap without."], "values": {"static_permittivity": 26.7, "electronic_permittivity": 4.48, "ionic_permittivity": 22.2, "refractive_index": 2.12, "principal_refractive_indices": [1.989, 2.16, 2.194], "birefringence": 0.205, "reflectance_below_the_gap": 0.128, "electronic_polarisability_Å3_per_formula_unit": 18.0, "static_permittivity_tensor": [[43.5, 0, 0], [0, 17.1, 0], [0, 0, 19.4]], "electronic_permittivity_tensor": [[4.81, 0, 0], [0, 3.96, 0], [0, 0, 4.67]], "born_charges_e": [{"site": "Sn", "mean": 3.47, "tensor": [[3.6, -0.33, -0.1], [0.1, 3.85, -0.07], [-0.09, -0.46, 2.98]]}, {"site": "I", "mean": -1.76, "tensor": [[-2.12, 0, -0.34], [0, -1.18, 0], [-0.42, 0, -1.99]]}, {"site": "F1", "mean": -1.6, "tensor": [[-0.66, 0, 0.6], [0, -1.25, 0], [0.19, 0, -2.88]]}, {"site": "F2", "mean": -1.79, "tensor": [[-2.2, 0.72, -0.05], [0.49, -2.63, 0.38], [-0.18, 0.89, -0.55]]}], "infrared_active_frequencies_cm-1": [22, 43, 46, 53, 55, 59, 72, 74, 76, 102, 108, 136, 154, 160, 173, 181, 219, 271, 284, 304, 316, 345, 359, 383, 389], "permittivity_that_each_adds": [0.1, 9.22, 2.76, 1.07, 0.01, 2.96, 0.54, 0.02, 0.07, 1.98, 0.05, 0.14, 0.0, 0.02, 0.13, 0.26, 0.63, 0.38, 1.02, 0.23, 0.03, 0.17, 0.25, 0.02, 0.13], "other_optical_frequencies_cm-1": [39, 51, 91, 120, 140, 217, 302, 309], "highest_polar_longitudinal_frequency_cm-1": 441}, "structure": {"cell": {"a": 4.418, "b": 14.121, "c": 9.008}, "sites": [["Sn", "8c", 0.0528, 0.141, 0.0382], ["I", "4b", 0, 0.4989, 0.25], ["F", "4b", 0, 0.2068, 0.25], ["F", "8c", -0.0079, 0.2884, 0.9591]], "relaxed_in": "r²SCAN", "starting_structure": "a calculated one from the Materials Project"}, "ground_state": {"method": "r²SCAN", "program": "dft", "energy_above_hull_meV_per_atom": 0, "magnetic_order": "none"}, "notes_on_the_results": {"notes": ["Of the 22.2 that the ions add to the mean permittivity, 9.22 comes from the vibration at 43 cm⁻¹ (kinetic energy 67% I and 33% Sn), 2.96 from that at 59 cm⁻¹ (67% I and 32% Sn) and 2.76 from that at 46 cm⁻¹ (72% I and 25% Sn). The polar vibrations' mean frequency, weighted by what each adds and taken over inverse squares, is 53 cm⁻¹.", "The lowest optical vibration's kinetic energy is 82% Sn and 15% F, and the highest one's 94% F."]}, "run_times": {"this_property": ["r²SCAN DFPT Γ-point phonons, permittivity and Born charges with their ground state (12 atoms, 45 k-points, further k-points of its own for the field's response): 42 s on 16 vCPUs (AMD EPYC).", "r²SCAN DFPT Γ-point phonons with their ground state (12 atoms, 144 k-points): 59 s on 16 vCPUs (AMD EPYC).", "Together these used 27 vCPU-minutes."]}}